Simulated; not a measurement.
{"reaction": "[Ca(C₃H₂O₄)(H₂O)₇] ⇌ [Ca(C₃H₂O₄)(OH)(H₂O)₅]⁻ + H₂O + H⁺", "what": "Loss of a proton from Ca(II) with 1 × malonate, at a net charge of 0", "ligand": {"name": "malonate", "as_a_neutral_molecule": "C₃H₄O₄", "SMILES_without_its_movable_protons,_and_with_its_donors_numbered": "[O-:1]C(=[O:2])CC([O-:3])=[O:4]"}, "about": "An equilibrium in water at 25 °C and infinite dilution, of the sort that decides what wet etches, cleans and polishes dissolve and keep in solution. A complex here has one central atom, and is given in its lowest form found, with whatever number of bound waters that has. Ions and ligands are crossed to fill series, so many of these species would really precipitate, polymerise or react further, or form too slowly to be seen, and none of that is considered.", "series": ["Loss of a proton from M(II) with 1 × malonate, at a net charge of 0", "Loss of a proton from Ca(II) with 1 × L, at a net charge of 0", "Loss of a proton from Ca(II) with n × malonate, at a net charge of +2 − 2n", "Loss of a proton from Ca(II) with 1 × malonate, at a net charge of q"], "method": {"solvent": "There are two models of the water, both inside a continuum. The fuller one gives each solute 12 explicit outer waters, beyond any that are bound to its centre. The other has no outer waters. The continuum has no hydrogen bonds, and hydrates small or highly charged ions too weakly, so without outer waters a reaction that neutralises charge is often too favourable by many powers of ten.", "structures": "The learned potential OrbMol-v2, with a cheap continuum and corrections from DFT, searched the number of bound waters, the donors, the protons' places, the shape and the conformation. The lowest forms were then relaxed in B3LYP-D4 by PySCF, in C-PCM water with SMD's radii, with def2-SVP on H to F, def2-TZVP on heavier atoms (less the main groups' f functions), and diffuse functions on N, chalcogens and halogens. They were ranked by their free energy in ωB97M-V, the main method, less 8 kJ/mol for each bound water, which is our estimate of its gain from outer waters. The lowest was given outer waters, as were any close second and any likely form with one or two more bound waters, which may last only among outer ones. The lowest of those was then taken, by that method and the potential's vibrations, or by DFT's own where those were in doubt. It's used in every method. The model with no outer waters uses the form from which that cluster was begun, which needn't be its own lowest. Except under its clusters, a species is described below as it is with no outer waters.", "outer_waters": "The learned potential searched about 250 arrangements of the outer waters on that form, and B3LYP-D4 relaxed the whole of the likeliest cluster in which the solute keeps its protons and ligands. Its vibrations are from one-sided differences of DFT's forces, less the potential's estimate of their anharmonic error. A solute X has the chemical potential of X(H₂O)₁₂, less that of (H₂O)₁₂ at a twelfth of the liquid's concentration. One minimum so stands for the liquid's many arrangements. Bound waters may come off as it relaxes, which leaves more than 12 outer ones, and those further ones are subtracted at water's own chemical potential. The solute's conformation isn't searched again among the waters, so it may keep an inner hydrogen bond that they would really open. A free ligand, or an ion with only water's ligands, usually has the mean of two or three independent searches. Any CCSD(T) value with outer waters is ωB97M-V's, plus what CCSD(T) changes in the reaction without them, in which each proton is for this counted as H₃O⁺ less H₂O. There is none if a species has another form among the waters.", "free_energies": "All methods share the terms for nuclear motion: a rigid rotor with B3LYP-D4's unscaled harmonic vibrations, from differences of its forces, with Grimme's free-rotor entropy for modes under about 100 cm⁻¹. Small imaginary wavenumbers, which waters' nearly free turns often give, count as real. The terms include the spin's multiplicity and the symmetry number, which for a complex and its clusters is that of its donors on the nearest ideal polyhedron, halved if it's chiral and its ligand isn't. A linear complex has the whole molecule's, if that is larger. Other forms, conformers and orbital degeneracy aren't counted. Solutes are at 1 mol/L, and water is the pure liquid.", "energies": "Final energies are single points by PySCF, in the def2-TZVPD basis with density fitting, in SMD's continuum of water at 25 °C, with SMD18's radii for Br and I and at least 2 Å for each metal. Elements past Kr have def2's scalar-relativistic core potentials, and there is no other relativity, no spin–orbit coupling and no counterpoise correction. The second continuum is C-PCM, with 1.2 times the van der Waals radii (1.32 Å for H, and at least 2.4 Å for metals) and no surface tensions. The values in a vacuum are on the same structures. There most ions with two or more negative charges don't bind their last electrons, which only the basis holds in.", "water": "With outer waters, a water molecule's chemical potential is the step from (H₂O)₁₂ to (H₂O)₁₃, by the means of about 16 searches of each. Without them, it's that of one molecule in the continuum, at 55.34 mol/L.", "protons": "With outer waters, the proton's chemical potential is calculated, as the step from (H₂O)₁₂ to H⁺(H₂O)₁₂. Without them it isn't calculated: its hydration free energy is −1112.5 kJ/mol, which Tissandier and colleagues derived from measurements (as given by Kelly, Cramer and Truhlar, J. Phys. Chem. B 111, 408).", "properties": "Charges, spins and Wiberg's bond orders are of ωB97M-V's orbitals in SMD, in intrinsic atomic orbitals that are built on the free atoms' Hartree–Fock orbitals. The frontier levels are that calculation's too, where the lowest empty one is often a diffuse state, and the dipole is about the centre of mass.", "tests": "Of 464 species that were searched again with twice the starts, 13 came out over 14 kJ/mol lower with outer waters, which is 2.5 powers of ten in a constant, and 13 as much higher. The largest fall was 25 kJ/mol. Of 925 searches of outer waters on ions that had several, 1 ended over 25 kJ/mol above their middle one, or the lower of two. Such a stray is left out, but wouldn't be noticed in a complex with a ligand, which nearly always has only one. In 189 reactions with no outer waters, ωB97M-V/def2-QZVPPD was 2.9 kJ/mol from the main method on average (4.2% of their free energies' mean size). In 189 reactions with no outer waters, ωB97M-V by Psi4 was 0.9 kJ/mol from the main method on average (1.3% of their free energies' mean size).", "runs": "The runs below include those on rival forms, whose warnings needn't apply to the forms that are used."}, "results": [{"model": "with 12 outer waters", "equation": "[Ca(C₃H₂O₄)(H₂O)₇] ⇌ [Ca(C₃H₂O₄)(OH)(H₂O)₅]⁻ + H₂O + H⁺", "known_error": "Against 183 pKa values of complexes and oxoacids that were measured, or follow from measured constants, ωB97M-V's values with 12 outer waters were 1.6 powers of ten off on average (26% of their mean size), with a mean error of −0.3. The other methods' average misses were: PBE0-D3(BJ) 2.2, r²SCAN-D4 2.6, CCSD(T) 2.1 (on 81). Between like-charged cases that differ only in the ion or the ligand, the 1548 changes were off by 55% of their measured mean size, and 90% of the 1221 of a power of ten or more had the right sign. Within one oxidation state, the 563 changes were off by 80% of their measured mean size, and 85% of the 362 of a power of ten or more had the right sign. The check of ωB97M-V, whose marks were 2 powers of ten, 50% and 85%, was missed. For the 50 with this case's charges, the mean error was −1.0, with a standard deviation of 2.2. For the 6 with this ion, the mean error was −1.4, with a standard deviation of 2.6. Too few have this ligand to give an error for those.", "scatter": "Independent searches of one solute's outer waters scatter by about 6 kJ/mol, which here is a standard deviation of about 1.4 in the value.", "pKa": {"ωB97M-V": 13.0, "PBE0-D3(BJ)": 10.5, "r²SCAN-D4": 10.1}, "agreement": "The 3 methods agree in sign, and span 2.9, or 22% of ωB97M-V's value. They share the structures and the model of the water, whose errors aren't in that spread."}, {"model": "with no outer waters", "equation": "[Ca(C₃H₂O₄)(H₂O)₇] ⇌ [Ca(C₃H₂O₄)(OH)(H₂O)₅]⁻ + H₂O + H⁺", "known_error": "Against 184 pKa values of complexes and oxoacids that were measured, or follow from measured constants, ωB97M-V's values with no outer waters were 3.7 powers of ten off on average (61% of their mean size), with a mean error of −1.6. The other methods' average misses were: PBE0-D3(BJ) 3.7, r²SCAN-D4 3.6, LC-ωPBE-D3(BJ) 3.8, CCSD(T) 4.3 (on 98). Between like-charged cases that differ only in the ion or the ligand, the 1583 changes were off by 91% of their measured mean size, and 87% of the 1256 of a power of ten or more had the right sign. Within one oxidation state, the 564 changes were off by 118% of their measured mean size, and 85% of the 363 of a power of ten or more had the right sign. The check of ωB97M-V, whose marks were 2 powers of ten, 50% and 85%, was missed. For the 51 with this case's charges, the mean error was −1.4, with a standard deviation of 3.9. For the 6 with this ion, the mean error was −0.5, with a standard deviation of 2.7. Too few have this ligand to give an error for those.", "pKa": {"ωB97M-V": 16.3, "PBE0-D3(BJ)": 17.1, "r²SCAN-D4": 16.5, "LC-ωPBE-D3(BJ)": 17.6}, "agreement": "The 4 methods agree in sign, and span 1.3, or 8% of ωB97M-V's value. They share the structures and the model of the water, whose errors aren't in that spread.", "in_another_continuum": {"ωB97M-V in C-PCM": 15.6}}], "free_energy's_parts_kJ_per_mol": {"ωB97M-V energy in a vacuum": 1360.2, "ωB97M-V SMD solvation": -92.4, "the protons' cited hydration": -1112.5, "B3LYP-D4 nuclear motion, with spin and symmetry": -62.2, "total with no outer waters": 93.0, "ωB97M-V change to the model with outer waters": -19.1, "total with 12 outer waters": 74.0}, "species": [{"species": "[Ca(C₃H₂O₄)(H₂O)₇]", "spin": "singlet", "coordination_number": 8, "shape": "square antiprismatic", "bonds_to_the_centre": [{"donor": "carboxyl O of C₃H₂O₄", "B3LYP-D4_lengths_Å": [2.377], "ωB97M-V_bond_orders": [0.07]}, {"donor": "H₂O", "B3LYP-D4_lengths_Å": [2.479, 2.48, 2.488, 2.492, 2.508, 2.519, 2.522], "ωB97M-V_bond_orders": [0.06, 0.05, 0.05, 0.05, 0.06, 0.05, 0.05]}], "ωB97M-V_charges_e": {"Ca": 1.75, "C₃H₂O₄": -1.73, "H₂O, on average": -0.0}, "most_positive_proton": {"on": "O", "ωB97M-V_charge_e": 0.422, "B3LYP-D4_bond_length_Å": 0.97}, "ωB97M-V_levels_eV": {"highest filled": -9.708, "lowest empty": 0.494}, "ωB97M-V_dipole_D": 22.48, "ωB97M-V_SMD_solvation_energy_kJ_per_mol": -275.4, "B3LYP-D4_zero_point_energy_kJ_per_mol": 580.2, "symmetry_number": 1, "searched": {"relaxations by the learned potential": 660, "constitutions ranked by DFT": 84, "forms that DFT began to relax": 13}, "other_forms": [{"form": "[Ca(C₃H₂O₄)(H₂O)₅]", "spin": "singlet", "shape": "pentagonal bipyramidal", "donors": {"carboxyl O of C₃H₂O₄": 2, "H₂O": 5}, "free_energy_above_it_with_no_outer_waters_kJ_per_mol": {"ωB97M-V": -8.6, "PBE0-D3(BJ)": -8.3, "r²SCAN-D4": -3.0, "LC-ωPBE-D3(BJ)": -15.6}}, {"form": "[Ca(C₃H₂O₄)(H₂O)₆]", "spin": "singlet", "shape": "capped trigonal prismatic", "donors": {"carboxyl O of C₃H₂O₄": 1, "H₂O": 6}, "free_energy_above_it_with_no_outer_waters_kJ_per_mol": {"ωB97M-V": 0.4, "PBE0-D3(BJ)": -4.2, "r²SCAN-D4": 0.3, "LC-ωPBE-D3(BJ)": -5.7}}], "B3LYP-D4_harmonic_wavenumbers_cm⁻¹": "58i 10 34 40 55 57 64 77 79 98 103 105 112 119 121 129 132 137 144 159 166 180 184 187 204 212 221 227 243 243 248 256 266 272 274 291 294 318 364 384 399 406 418 460 466 472 478 597 652 685 705 736 810 846 938 972 985 1138 1258 1364 1422 1460 1547 1557 1566 1575 1576 1583 1594 1594 1617 3081 3153 3291 3409 3439 3754 3765 3769 3771 3817 3818 3820 3836 3844 3845 3847", "B3LYP-D4_atoms_Å": "Ca 0.000 0.000 0.000; O 0.336 -1.512 1.804; C 0.613 -1.266 3.018; O 1.661 -0.678 3.393; C -0.438 -1.675 4.054; C -1.746 -0.971 3.673; O -2.626 -1.626 3.049; O -1.829 0.264 3.939; H -0.568 -2.766 4.010; H -0.115 -1.375 5.058; O 0.251 2.339 -0.810; O 1.802 -0.144 -1.715; O -0.735 1.568 1.774; O -0.048 -2.379 -0.828; O -2.368 -0.704 0.435; O -1.228 0.151 -2.149; O 2.201 0.622 1.063; H 0.569 3.003 -0.179; H 0.794 2.470 -1.603; H 2.671 -0.053 -1.294; H 1.867 -0.946 -2.256; H -1.162 1.177 2.574; H -1.317 2.294 1.504; H -0.088 -2.884 0.000; H -0.814 -2.679 -1.341; H -3.054 -0.039 0.275; H -2.546 -1.035 1.346; H -2.118 -0.232 -2.184; H -1.305 1.006 -2.601; H 2.378 1.559 1.230; H 2.154 0.196 1.958", "forms_compared_with_outer_waters": {"about": "Each is from its own search, and as DFT left it. Their free energies are by ωB97M-V and the learned potential's vibrations, and are unsure by about 10 kJ/mol. ", "forms": [{"form": "[Ca(C₃H₂O₄)(H₂O)₇]", "spin": "singlet", "shape": "square antiprismatic", "donors": {"carboxyl O of C₃H₂O₄": 1, "H₂O": 7}, "free_energy_kJ_per_mol": 0}, {"form": "[Ca(C₃H₂O₄)(H₂O)₅]", "spin": "singlet", "shape": "capped trigonal prismatic", "donors": {"carboxyl O of C₃H₂O₄": 2, "H₂O": 5}, "free_energy_kJ_per_mol": 5}]}, "its_clusters_with_outer_waters": [{"hydrogen_bonds_given_to_the_outer_waters": 9, "hydrogen_bonds_taken_from_them": 9, "ωB97M-V_charge_on_them_e": -0.12, "B3LYP-D4_bonds_to_the_centre_Å": {"carboxyl O of C₃H₂O₄": [2.404], "H₂O": [2.427, 2.463, 2.485, 2.529, 2.579, 2.579, 2.593]}, "ωB97M-V_chemical_potential_less_that_with_no_outer_waters_kJ_per_mol": -5.8}], "the_first_cluster's_B3LYP-D4_atoms_Å": "Ca 0.000 0.000 0.000; O -0.032 -1.263 2.045; C 0.000 -0.861 3.249; O 0.934 -0.160 3.719; C -1.188 -1.238 4.129; C -2.471 -0.730 3.470; O -3.299 -1.574 3.021; O -2.616 0.522 3.376; H -1.220 -2.332 4.222; H -1.083 -0.788 5.124; O 0.967 2.045 -0.973; O 1.915 -0.861 -1.409; O -0.906 1.738 1.432; O -0.231 -2.437 -0.857; O -2.497 -0.617 0.186; O -1.013 0.290 -2.250; O 2.059 0.644 1.413; H 0.780 2.978 -0.708; H 1.105 2.054 -1.934; H 2.776 -0.927 -0.928; H 1.549 -1.764 -1.458; H -1.486 1.405 2.147; H -1.409 2.468 0.995; H -0.367 -3.084 -0.125; H -1.024 -2.510 -1.422; H -3.110 0.118 0.422; H -2.628 -1.251 0.912; H -1.556 -0.476 -2.532; H -0.301 0.411 -2.921; H 2.224 1.599 1.413; H 1.778 0.411 2.338; O -2.664 -1.914 -2.198; H -2.881 -1.492 -1.333; H -3.496 -2.234 -2.575; O -2.201 3.746 0.093; H -3.055 3.936 0.547; H -2.442 3.280 -0.748; O 0.954 0.756 6.303; H 1.863 1.059 6.446; H 0.945 0.420 5.373; O 1.346 0.693 -3.580; H 1.730 0.060 -2.928; H 1.608 0.372 -4.455; O 4.051 -0.831 0.281; H 4.803 -0.270 0.039; H 3.448 -0.248 0.805; O 0.371 4.578 -0.108; H 0.470 5.273 -0.775; H -0.603 4.439 -0.019; O -2.956 -4.219 2.603; H -3.684 -4.446 2.006; H -3.079 -3.254 2.802; O -4.624 3.901 1.406; H -4.640 2.910 1.390; H -5.362 4.178 0.842; O -4.284 1.207 1.340; H -3.727 1.026 2.143; H -5.010 0.552 1.434; O -0.451 -3.892 1.459; H -1.354 -4.109 1.789; H -0.297 -2.980 1.799; O -5.783 -1.033 2.038; H -4.890 -1.256 2.405; H -5.936 -1.683 1.336; O -2.754 2.404 -2.212; H -3.638 2.007 -2.184; H -2.131 1.636 -2.238"}, {"species": "[Ca(C₃H₂O₄)(OH)(H₂O)₅]⁻", "spin": "singlet", "coordination_number": 7, "shape": "capped trigonal prismatic", "opposite_each_other": ["H₂O and H₂O", "H₂O and H₂O", "H₂O and carboxyl O of C₃H₂O₄"], "bonds_to_the_centre": [{"donor": "carboxyl O of C₃H₂O₄", "B3LYP-D4_lengths_Å": [2.355], "ωB97M-V_bond_orders": [0.07]}, {"donor": "OH", "B3LYP-D4_lengths_Å": [2.401], "ωB97M-V_bond_orders": [0.05]}, {"donor": "H₂O", "B3LYP-D4_lengths_Å": [2.429, 2.433, 2.436, 2.494, 2.515], "ωB97M-V_bond_orders": [0.06, 0.06, 0.06, 0.05, 0.05]}], "ωB97M-V_charges_e": {"Ca": 1.77, "C₃H₂O₄": -1.72, "OH": -0.73, "H₂O, on average": -0.06}, "most_positive_proton": {"on": "O", "ωB97M-V_charge_e": 0.418, "B3LYP-D4_bond_length_Å": 0.969}, "ωB97M-V_levels_eV": {"highest filled": -9.59, "lowest empty": 0.618}, "ωB97M-V_dipole_D": 14.57, "ωB97M-V_SMD_solvation_energy_kJ_per_mol": -337.0, "B3LYP-D4_zero_point_energy_kJ_per_mol": 490.5, "symmetry_number": 1, "searched": {"relaxations by the learned potential": 220, "constitutions ranked by DFT": 32, "forms that DFT began to relax": 9}, "other_forms": [{"form": "[Ca(C₃H₂O₄)(OH)(H₂O)₄]⁻", "spin": "singlet", "shape": "octahedral", "donors": {"carboxyl O of C₃H₂O₄": 1, "H₂O": 4, "OH": 1}, "free_energy_above_it_with_no_outer_waters_kJ_per_mol": {"ωB97M-V": -9.1, "PBE0-D3(BJ)": -4.5, "r²SCAN-D4": -0.7, "LC-ωPBE-D3(BJ)": -10.4}}], "B3LYP-D4_harmonic_wavenumbers_cm⁻¹": "30 37 45 57 63 73 86 93 108 118 128 150 170 170 180 186 195 214 230 247 254 259 270 275 292 305 313 325 340 362 368 417 432 480 483 496 513 577 601 608 684 708 797 823 921 947 949 961 970 977 1176 1272 1369 1411 1442 1554 1559 1566 1568 1590 1592 1639 2946 3031 3066 3122 3168 3298 3423 3815 3817 3819 3820 3825 3828", "B3LYP-D4_atoms_Å": "Ca 0.000 0.000 0.000; O -2.271 -0.587 0.212; C -3.161 -0.214 -0.611; O -3.528 0.983 -0.749; C -3.816 -1.280 -1.494; C -3.038 -2.596 -1.509; O -1.892 -2.585 -2.079; O -3.536 -3.608 -0.966; H -4.840 -1.441 -1.125; H -3.888 -0.878 -2.516; O 2.158 -0.119 1.047; O -1.158 2.143 -0.020; O -0.590 -0.274 -2.340; O 0.119 -2.423 -0.194; O 1.861 1.346 -1.025; O 0.048 0.088 2.492; H -0.057 0.925 2.968; H 2.724 -0.903 1.063; H 1.933 2.299 -0.865; H -0.545 -2.698 -0.871; H -0.901 2.845 -0.637; H -1.098 -1.132 -2.408; H 2.285 0.889 -0.229; H 0.082 -0.301 -3.036; H -2.092 1.903 -0.258; H 1.021 0.022 2.238; H 0.936 -2.892 -0.417", "forms_compared_with_outer_waters": {"about": "Each is from its own search, and as DFT left it. Their free energies are by ωB97M-V and the learned potential's vibrations, and are unsure by about 10 kJ/mol. ", "forms": [{"form": "[Ca(C₃H₂O₄)(OH)(H₂O)₅]⁻", "spin": "singlet", "shape": "capped octahedral", "donors": {"carboxyl O of C₃H₂O₄": 1, "OH": 1, "H₂O": 5}, "free_energy_kJ_per_mol": 0}, {"form": "[Ca(C₃H₂O₄)(OH)(H₂O)₄]⁻", "spin": "singlet", "shape": "octahedral", "donors": {"carboxyl O of C₃H₂O₄": 1, "H₂O": 4, "OH": 1}, "free_energy_kJ_per_mol": 2}, {"form": "[Ca(C₃H₂O₄)(OH)(H₂O)₅]⁻", "spin": "singlet", "shape": "capped trigonal prismatic", "donors": {"carboxyl O of C₃H₂O₄": 1, "OH": 1, "H₂O": 5}, "free_energy_kJ_per_mol": 4}]}, "its_clusters_with_outer_waters": [{"hydrogen_bonds_given_to_the_outer_waters": 6, "hydrogen_bonds_taken_from_them": 10, "ωB97M-V_charge_on_them_e": -0.38, "B3LYP-D4_bonds_to_the_centre_Å": {"carboxyl O of C₃H₂O₄": [2.382], "OH": [2.325], "H₂O": [2.389, 2.452, 2.525, 2.536, 2.588]}, "ωB97M-V_chemical_potential_less_that_with_no_outer_waters_kJ_per_mol": -40.9}], "the_first_cluster's_B3LYP-D4_atoms_Å": "Ca 0.000 0.000 0.000; O -2.217 -0.871 0.008; C -3.211 -0.497 -0.690; O -3.639 0.688 -0.704; C -3.897 -1.554 -1.544; C -2.902 -2.388 -2.348; O -1.961 -1.793 -2.943; O -3.070 -3.643 -2.405; H -4.482 -2.208 -0.882; H -4.594 -1.074 -2.248; O 1.875 -0.994 0.952; O -1.479 2.044 0.256; O -0.665 0.547 -2.440; O 0.426 -1.976 -1.514; O 1.573 1.733 -0.480; O -0.386 0.079 2.420; H -0.896 0.850 2.755; H 2.630 -1.243 0.402; H 1.468 2.434 -1.174; H -0.363 -2.136 -2.073; H -1.371 2.851 -0.293; H -1.213 -0.239 -2.688; H 2.523 1.558 -0.415; H 0.167 0.428 -2.945; H -2.342 1.653 -0.040; H 0.466 0.084 2.911; H 0.708 -2.862 -1.186; O -1.645 -5.186 -0.475; H -2.069 -4.687 -1.201; H -0.681 -5.028 -0.582; O 1.853 -0.413 -3.310; H 1.497 -1.109 -2.711; H 1.920 -0.838 -4.178; O 1.165 3.664 -2.329; H 1.144 3.288 -3.222; H 0.228 3.913 -2.133; O 1.034 -4.440 -0.466; H 1.087 -4.103 0.474; H 1.850 -4.933 -0.635; O 0.881 -3.242 1.914; H -0.096 -3.147 1.840; H 1.260 -2.369 1.570; O 2.253 -0.024 3.292; H 2.229 -0.441 2.355; H 2.442 -0.757 3.895; O -5.058 -4.967 -1.045; H -4.579 -5.422 -0.336; H -4.358 -4.461 -1.526; O -2.787 2.247 -2.936; H -3.315 1.801 -2.243; H -1.959 1.713 -2.927; O -1.907 -3.190 1.462; H -2.073 -2.394 0.907; H -1.878 -3.934 0.819; O -1.881 2.379 2.921; H -1.341 3.103 3.272; H -1.762 2.418 1.938; O -1.217 -4.883 -4.052; H -1.872 -4.412 -3.483; H -0.597 -4.190 -4.324; O -1.415 4.147 -1.585; H -1.837 5.012 -1.483; H -2.028 3.593 -2.137"}], "run_times": ["a search by a learned potential (OrbMol-v2, with a cheap continuum), with single points by B3LYP-D4 in C-PCM water in PySCF (31 atoms): 640 s on 16 vCPUs (AMD EPYC).", "relaxation of the likeliest forms by B3LYP-D4 in C-PCM water, in PySCF, 3 runs (28 to 31 atoms): 627 to 1,908 s each on 16 vCPUs (AMD EPYC).", "a search by a learned potential (OrbMol-v2, with a cheap continuum), with single points and forces by B3LYP-D4 in C-PCM water in PySCF, 3 runs (30 to 31 atoms): 763 to 1,108 s each on 16 vCPUs (AMD EPYC).", "relaxation of the likeliest forms by B3LYP-D4 in C-PCM water, in PySCF (25 atoms): 242 s on 8 vCPUs (AMD EPYC).", "a search by a learned potential (OrbMol-v2, with a cheap continuum), with single points by B3LYP-D4 in C-PCM water in PySCF (3 atoms): 18 s on 8 vCPUs (AMD EPYC).", "relaxation of the likeliest forms by B3LYP-D4 in C-PCM water, in PySCF (3 atoms): 17 s on 4 vCPUs (AMD EPYC).", "vibrations by B3LYP-D4 in C-PCM water, in PySCF (3 atoms): 5 s on 4 vCPUs (AMD EPYC).", "def2-TZVPD single points in PySCF, in four functionals in SMD water, and in ωB97M-V also in C-PCM and a vacuum, 6 runs (3 to 25 atoms): 11 to 1,900 s each on 4 vCPUs (AMD EPYC, Intel Xeon).", "def2-TZVPD single points in PySCF, in four functionals in SMD water, and in ωB97M-V also in C-PCM and a vacuum, 7 runs (27 to 31 atoms): 550 to 1,044 s each on 8 vCPUs (AMD EPYC, Intel Xeon).", "vibrations by B3LYP-D4 in C-PCM water, in PySCF, 5 runs (24 to 31 atoms): 592 to 1,338 s each on 16 vCPUs (AMD EPYC, Intel Xeon).", "a search of outer waters by a learned potential (OrbMol-v2, with a cheap continuum), 5 runs (60 to 67 atoms): 1,012 to 1,739 s each on 32 vCPUs (AMD EPYC, Intel Xeon).", "relaxation with outer waters by B3LYP-D4 in C-PCM water, in PySCF, 5 runs (60 to 67 atoms): 803 to 2,033 s each on 32 vCPUs (AMD EPYC).", "def2-TZVPD single points in PySCF, in three functionals in SMD water, 5 runs (60 to 67 atoms): 970 to 2,030 s each on 32 vCPUs (AMD EPYC, Intel Xeon).", "vibrations with outer waters by B3LYP-D4 in C-PCM water, in PySCF, 8 runs (63 to 67 atoms): 2,570 to 3,778 s each on 32 vCPUs (AMD EPYC, Intel Xeon).", "a search for forms with more bound waters by a learned potential (OrbMol-v2, with a cheap continuum), with single points by B3LYP-D4 in C-PCM water in PySCF (30 atoms): 100 s on 8 vCPUs (Intel Xeon)."]}